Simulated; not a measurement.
{"subject": "Diffusion of one Nb adatom on Au(111)", "series": ["Adatoms on Au(111), in which the adatom changes", "Nb adatoms on metals' close-packed faces, in which the substrate's metal changes"], "substrate": "The cell has Au₆₄ and one adatom, in 11.60 × 11.60 Å at 60°, and is 22.6 Å high. It was cut from the fcc crystal (a = 4.101 Å in r²SCAN+rVV10), with close-packed rows along x, and its lowest 32 atoms are held. The clean slab was relaxed in each semilocal method, also from one random shake, which found nothing lower by over 0.02 eV. No other reconstruction was tried, whatever the real face does.", "method": {"r²SCAN+rVV10": "Plane-wave PAW in the DFT code, with a cutoff of 450 eV (the middle of a smooth one), 3 × 3 k-points centred on Γ, Gaussian smearing of 0.15 eV extrapolated to zero, and a dipole correction. Spin is collinear, with a free moment. Each site and saddle is converged to 0.03 eV/Å on DFT's own forces, and each saddle's DFT curvature along its path is negative or nearly zero, unless a doubt says otherwise. Forces had an SCF tolerance of 1e-6 eV an atom, which is looser than the default. Each energy had the default, and the program's search for lower electronic states.", "PBEsol": "Converged in the same way at its own lattice constant (-0.4%), with a cutoff of 420 eV. Its points began at r²SCAN+rVV10's, and it had no search of its own for other sites or paths.", "RPBE": "Converged in the same way at its own lattice constant (+2.4%), with a cutoff of 420 eV. Its points began at r²SCAN+rVV10's, and it had no search of its own for other sites or paths.", "search": "The learned potential PET-MAD-S v1.6.0, corrected to this case's 34 r²SCAN+rVV10 points, proposed the structures. From 6 unlike places it found 3 sites and traced 2 paths between sites, and 6 exchanges with one surface atom, of which DFT followed the lowest if it came within about 0.6 eV of the hops. Every energy here is DFT's, but which sites a saddle joins, and the stability of each point in other directions, rest on that corrected potential.", "left_out": "The energies have no zero-point or thermal part, and no spin–orbit coupling. The cell is neutral, and the surface has no defects but those named."}, "known_errors": ["Against 87 measured barriers on flat faces, mostly of metals, r²SCAN+rVV10's median error is 26% (0.08 eV), more often too high than too low, which misses our mark of 20%. Between cases that share an adatom or a substrate and differ by over 0.1 eV, it has the right order in 169 of 186 pairs, with a mean error of 47% of the mean difference. The measurements have errors too, and those of different laboratories sometimes differ severalfold. On the 67 that all three have, the median errors are 25% in r²SCAN+rVV10, 26% in PBEsol and 19% in RPBE.", "Against 26 measured adsorption energies of metal atoms, nearly all on metals, r²SCAN+rVV10's median error is 26% (0.53 eV; always guessing the measured median gives 15%), and it binds too strongly in 21. That misses our mark of 10%.", "A harder search from other starts, begun on another potential, was made for 24 random cases of this sort. It changed none of 31 barriers by over 0.03 eV, and 2 more had a value in only one of the searches. Rearranged structures are only met by chance, and it met one over 0.1 eV below the usual search's lowest in 1 of those cases. In one its lowest site was 1.6 eV (20%) higher.", "In 15 random cases on flat metals, two more layers with a finer k-mesh and more vacuum changed barriers by a mean of 0.01 eV (2% of their mean size) and at most 0.03 eV, and adsorption energies by a mean of 0.04 eV (1% or less of their mean size) and at most 0.14 eV. In 1 case the larger cell gave no barrier. In one more the two cells' lowest sites were unlike structures, 2.8 eV apart.", "In 11 random cases on flat metals, a wider cell changed barriers by a mean of 0.01 eV (3% of their mean size) and at most 0.07 eV, and adsorption energies by a mean of 0.04 eV (1% of their mean size) and at most 0.11 eV. In one more the two cells' lowest sites were unlike structures, 1.1 eV apart."], "meanings": "An adsorption energy is from the clean slab and the free atom, and is negative where the atom binds. A barrier for hopping is the highest saddle on the lowest route that was found from the adatom's lowest site to a copy of it, less that site's energy. A structure counts as rearranged, and not as a site, if an atom of the slab has left its place, or if the adatom lies over 2 Å below where it would touch the slab from above (by covalent radii). In an exchange the adatom takes a surface atom's place, and that atom becomes the adatom. Its barrier also counts from the lowest site.", "doubts": ["Some of these results are doubtful; see the notes after them."], "energies_eV": {"barrier for hopping, in the easiest direction": {"r²SCAN+rVV10": 0.031, "PBEsol": 0.057, "RPBE": 0.024}, "barrier for exchange with a surface atom": {"r²SCAN+rVV10": 0.253, "PBEsol": 0.335, "RPBE": 0.09}, "adsorption energy": {"r²SCAN+rVV10": -3.537, "PBEsol": -4.228, "RPBE": -3.146}, "energy after an exchange, from the adatom's lowest site": {"r²SCAN+rVV10": -2.188}}, "not_found": ["The adsorption energy in the rearranged structure isn't given in r²SCAN+rVV10, as a structure that it uses has a whole endless row of the surface slid along, which only so small a cell allows."], "agreement_between_methods": ["The barrier for hopping spans 0.033 eV among these 3 methods, or 88% of their mean size.", "The adsorption energy spans 1.082 eV among these 3 methods, or 30% of their mean size.", "Of the easiest hop and exchange, the easiest hop is lower in r²SCAN+rVV10, PBEsol and RPBE.", "They agree on the sign of each energy that more than one of them gives."], "rates_per_second": {"about": "At 25, 100, 250 and 400 °C, for crossing one copy of that saddle from the site that its barrier counts from, by transition-state theory with no tunnelling or recrossing. Every method takes r²SCAN+rVV10's prefactors, which treat the adatom alone, on a held slab, as a quantum harmonic oscillator. The prefactors haven't been checked against measurements, and an error of 0.1 eV in a barrier changes a rate 49-fold at 25 °C and 5.6-fold at 400 °C.", "hopping, in the easiest direction": {"prefactor": "3.5e12, 3.5e12, 3.4e12, 3.4e12 (from vibrations of 3.5, 3.5 and 4.3 THz at the site, and 3.7 and 4.3 THz across the saddle)", "note": "The barrier is under 3 kT from 25 °C in r²SCAN+rVV10, PBEsol and RPBE. The motion is then no longer by separate hops, and the rate is only a scale.", "r²SCAN+rVV10": "1.0e12, 1.3e12, 1.7e12, 2.0e12", "PBEsol": "3.8e11, 5.9e11, 9.7e11, 1.3e12", "RPBE": "1.4e12, 1.6e12, 2.0e12, 2.3e12", "fastest_over_slowest": "3.6, 2.8, 2.1, 1.8"}, "exchange with a surface atom": {"prefactor": "3.5e12, 3.5e12, 3.4e12, 3.4e12 (assumed to be that for hopping in the easiest direction, so these rates may be tenfold off or more)", "note": "The barrier is under 3 kT from 100 °C in RPBE. The motion is then no longer by separate hops, and the rate is only a scale.", "r²SCAN+rVV10": "1.8e8, 1.3e9, 1.3e10, 4.4e10", "PBEsol": "7.5e6, 1.0e8, 2.0e9, 1.1e10", "RPBE": "1.0e11, 2.1e11, 4.7e11, 7.3e11", "fastest_over_slowest": "1.4e4, 2.0e3, 2.3e2, 68"}}, "routes_in_r²SCAN+rVV10": {"barrier for hopping, in the easiest direction": "Routes of this height span the whole plane. On the corrected potential one of them has 4 moves, of 0.7, 0.9, 0.9 and 0.7 Å, and advances by (-2.9, 0.0) Å.", "barrier for exchange with a surface atom": "On the corrected potential the Au atom that is pushed out ends 3.1 Å from where the adatom was."}, "sites_and_saddles_in_r²SCAN+rVV10": {"lowest site": {"place": "an hcp hollow (above an atom of the second layer)", "nearest_neighbours_A": "3 Au at 2.58", "height_over_the_clean_slab's_outermost_atom_A": 1.74, "most_displaced_atom_of_the_slab": "Au, by 0.25 Å", "adatom's_Bader_charge_e": 1.12, "adatom's_Hirshfeld_moment_muB": 2.18, "cell's_moment_muB": 2.41, "change_in_the_work_function_eV": -0.76, "atoms_around_the_adatom_A": "Nb 0.00 0.00 0.00; Au 1.67 0.96 -1.72; Au -1.67 0.96 -1.72; Au 0.00 -1.93 -1.72; Au 0.00 3.32 -1.70; Au 2.87 -1.66 -1.70; Au -2.88 -1.67 -1.71; Au 0.00 0.00 -4.04"}, "saddle of the hop": {"energy_over_the_lowest_site_eV": 0.031, "place": "0.4 Å from an fcc hollow (above no atom of the second layer)", "nearest_neighbours_A": "2 Au at 2.59, 1 Au at 2.71", "height_over_the_clean_slab's_outermost_atom_A": 1.85, "most_displaced_atom_of_the_slab": "Au, by 0.27 Å", "adatom's_Bader_charge_e": 1.07, "adatom's_Hirshfeld_moment_muB": 2.48, "cell's_moment_muB": 2.91, "change_in_the_work_function_eV": -0.84, "adatom's_rough_share_of_the_motion_along_the_path": 0.6, "atoms_around_the_adatom_A": "Nb 0.00 0.00 0.00; Au -1.29 -1.24 -1.88; Au 0.43 1.73 -1.88; Au 1.82 -1.05 -1.71; Au -2.42 1.40 -1.68; Au 0.36 -3.57 -1.83; Au 3.27 1.47 -1.84"}, "saddle of the exchange": {"energy_over_the_lowest_site_eV": 0.253, "nearest_neighbours_A": "1 Au at 2.49, 1 Au at 2.54, 1 Au at 2.55", "height_over_the_clean_slab's_outermost_atom_A": 1.6, "most_displaced_atom_of_the_slab": "Au, by 1.48 Å, with its neighbours 1 Nb at 2.49, 2 Au at 2.65 Å", "adatom's_Bader_charge_e": 1.28, "adatom's_Hirshfeld_moment_muB": 1.72, "cell's_moment_muB": 2.11, "change_in_the_work_function_eV": -0.5, "adatom's_rough_share_of_the_motion_along_the_path": 0.23, "atoms_around_the_adatom_A": "Nb 0.00 0.00 0.00; Au -0.02 -2.46 -0.39; Au 1.63 1.07 -1.63; Au -1.64 1.06 -1.63; Au 2.63 -1.56 -1.45; Au -2.66 -1.57 -1.47; Au -0.01 3.45 -1.60; Au -0.01 0.05 -3.87"}, "end of the exchange": {"energy_over_the_lowest_site_eV": -2.188, "nearest_neighbours_A": "1 Au at 2.59, 4 Au at 2.79, 1 Au at 2.80, 2 Au at 2.86, 2 Au at 3.02", "height_over_the_clean_slab's_outermost_atom_A": -0.12, "most_displaced_atom_of_the_slab": "Au, by 2.46 Å, with its neighbours 1 Nb at 2.59, 2 Au at 2.76 Å", "place": "in the place of the atom that it pushed out", "adatom's_Bader_charge_e": 1.59, "adatom's_Hirshfeld_moment_muB": 0.0, "change_in_the_work_function_eV": -0.2, "atoms_around_the_adatom_A": "Nb 0.00 0.00 0.00; Au 0.00 -1.47 2.14; Au 1.44 -0.88 -2.22; Au -1.44 -0.88 -2.22; Au 1.42 2.39 0.19; Au -1.42 2.39 0.19; Au 0.00 1.64 -2.27; Au -2.85 -0.05 0.20; Au 2.85 -0.05 0.19; Au 1.52 -2.61 0.13; Au -1.52 -2.61 0.13; Au 2.91 1.62 -2.26; Au -2.91 1.62 -2.26; Au 0.00 -3.42 -2.25"}, "other site 1": {"energy_over_the_lowest_site_eV": 0.014, "place": "a bridge", "nearest_neighbours_A": "2 Au at 2.58, 1 Au at 2.81, 1 Au at 2.95", "height_over_the_clean_slab's_outermost_atom_A": 1.83, "most_displaced_atom_of_the_slab": "Au, by 0.31 Å", "adatom's_Bader_charge_e": 1.08, "adatom's_Hirshfeld_moment_muB": 2.46, "cell's_moment_muB": 2.88, "change_in_the_work_function_eV": -0.82, "atoms_around_the_adatom_A": "Nb 0.00 0.00 0.00; Au -0.99 1.45 -1.90; Au 0.76 -1.58 -1.90; Au 1.99 1.15 -1.62; Au -2.13 -1.23 -1.63; Au 3.58 -1.32 -1.82; Au 0.65 3.76 -1.82; Au 0.61 0.35 -4.17"}, "other site 2": {"energy_over_the_lowest_site_eV": 0.02, "place": "an fcc hollow (above no atom of the second layer)", "nearest_neighbours_A": "1 Au at 2.60, 2 Au at 2.61", "height_over_the_clean_slab's_outermost_atom_A": 1.83, "most_displaced_atom_of_the_slab": "Au, by 0.23 Å", "adatom's_Bader_charge_e": 1.09, "adatom's_Hirshfeld_moment_muB": 2.35, "cell's_moment_muB": 2.69, "change_in_the_work_function_eV": -0.84, "atoms_around_the_adatom_A": "Nb 0.00 0.00 0.00; Au 0.01 1.89 -1.79; Au -1.63 -0.95 -1.80; Au 1.64 -0.96 -1.78; Au -2.86 1.65 -1.79; Au 2.88 1.65 -1.79; Au 0.01 -3.33 -1.79"}, "rearranged structure": {"energy_over_the_lowest_site_eV": -1.566, "nearest_neighbours_A": "2 Au at 2.76, 1 Au at 2.78, 1 Au at 2.79, 2 Au at 2.82, 1 Au at 2.84, 1 Au at 2.86, 1 Au at 2.87", "height_over_the_clean_slab's_outermost_atom_A": -0.15, "most_displaced_atom_of_the_slab": "Au, by 2.67 Å, with its neighbours 1 Au at 2.67, 1 Au at 2.68, 1 Au at 2.71 Å", "adatom's_Bader_charge_e": 1.53, "adatom's_Hirshfeld_moment_muB": 0.45, "cell's_moment_muB": 0.56, "change_in_the_work_function_eV": -0.15, "atoms_around_the_adatom_A": "Nb 0.00 0.00 0.00; Au -0.04 -1.64 -2.22; Au 1.40 0.86 -2.22; Au -2.75 -0.01 0.36; Au -1.51 0.85 -2.18; Au 2.80 0.00 0.27; Au 1.40 -2.44 0.28; Au 1.40 2.46 0.28; Au -1.43 -2.46 0.27; Au -1.40 2.49 0.25; Au 2.88 -1.66 -2.21; Au -2.96 -1.64 -2.19; Au -0.03 3.38 -2.22"}}, "clean_surface": {"work_function_eV": {"r²SCAN+rVV10": 5.18, "PBEsol": 5.23, "RPBE": 4.95}, "top_layer's_d_band_centre_from_the_Fermi_level_eV": {"r²SCAN+rVV10": {"Au": -3.71}}}, "free_atom": {"moment_muB": {"r²SCAN+rVV10": 5.0, "PBEsol": 5.0, "RPBE": 5.0}, "has_fractional_occupations_in": ["PBEsol"]}, "notes_on_the_results": {"doubts": ["The search met a structure in which the atom has gone beneath the surface, or displaced or reacted with its atoms, and which is 1.57 eV lower in r²SCAN+rVV10. So any barriers are those of a metastable adatom, and the barrier to that structure, which wasn't calculated, may be lower."]}, "run_times": ["r²SCAN+rVV10 relaxation of a bulk metal in the DFT code (1 atoms): 8 s on 8 vCPUs (AMD EPYC).", "r²SCAN+rVV10 relaxation of a clean slab (64 atoms): 400 s on 16 vCPUs (AMD EPYC).", "search for sites and paths on the learned potential PET-MAD-S v1.6.0 (65 atoms): 191 s on 8 vCPUs (Intel Xeon).", "r²SCAN+rVV10 single points that steer the search in the DFT code, 8 runs (65 atoms): 13 to 28 s each on one H100.", "search for sites and paths on the learned potential PET-MAD-S v1.6.0, corrected to the DFT points so far, 5 runs (65 atoms): 259 to 627 s each on 8 vCPUs (AMD EPYC, Intel Xeon).", "r²SCAN+rVV10 points that settle a minimum, and its search for lower states, in the DFT code, 5 runs (65 atoms): 39 to 72 s each on one H100.", "r²SCAN+rVV10 points that settle a saddle, and its search for lower states, in the DFT code, 4 runs (65 atoms): 50 to 62 s each on one H100.", "r²SCAN+rVV10 single point of a clean slab, with the search for lower states, in the DFT code (64 atoms): 299 s on 16 vCPUs (AMD EPYC).", "r²SCAN+rVV10 states of a free atom in the DFT code (1 atoms): 89 s on 8 vCPUs (AMD EPYC).", "r²SCAN+rVV10 single points for the adatom's vibrations in the DFT code, 2 runs (65 atoms): 48 to 60 s each on one H100.", "PBEsol relaxation of a bulk metal in the DFT code (1 atoms): 7 s on 8 vCPUs (AMD EPYC).", "PBEsol relaxation of a clean slab, 2 runs (64 atoms): 18 to 185 s each on 16 vCPUs (AMD EPYC).", "PBEsol single point of a clean slab, with the search for lower states, in the DFT code (64 atoms): 193 s on 16 vCPUs (AMD EPYC).", "PBEsol states of a free atom in the DFT code (1 atoms): 28 s on 8 vCPUs (AMD EPYC).", "PBEsol points that settle a minimum, and its search for lower states, in the DFT code, 3 runs (65 atoms): 33 to 67 s each on one H100.", "PBEsol points that settle a saddle, and its search for lower states, in the DFT code, 3 runs (65 atoms): 34 to 42 s each on one H100.", "RPBE relaxation of a bulk metal in the DFT code (1 atoms): 7 s on 8 vCPUs (AMD EPYC).", "RPBE relaxation of a clean slab, 2 runs (64 atoms): 19 to 195 s each on 16 vCPUs (AMD EPYC).", "RPBE single point of a clean slab, with the search for lower states, in the DFT code (64 atoms): 187 s on 16 vCPUs (AMD EPYC).", "RPBE states of a free atom in the DFT code (1 atoms): 17 s on 8 vCPUs (AMD EPYC).", "RPBE points that settle a minimum, and its search for lower states, in the DFT code, 3 runs (65 atoms): 35 to 72 s each on one H100.", "RPBE points that settle a saddle, and its search for lower states, in the DFT code, 3 runs (65 atoms): 38 to 44 s each on one H100."]}